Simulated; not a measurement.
{"formula": "Ca3CrN3", "space_group": "Cmcm", "property": "surface energy and band edges", "of": {"face": "(0 0 1)", "termination": "Ca3CrN3, with Ca3CrN3 at 2.51 Å beneath it as cut"}, "method": {"name": "r²SCAN on a slab, with HSE06 for the band edges that are marked so", "program": "dft", "known_error": "Magnets with a gap are untested, and on ten faces of other crystals ionisation energies were on average 0.8 eV too low in r²SCAN and 0.4 eV off in HSE06, and up to 1.7 and 1.1 too low."}, "notes": ["The slab was started in the crystal's magnetic order, and no other was tried at the face.", "The moments are sizes, for each element's outermost atoms, however deep those lie. Each is within a sphere whose radius is about 0.4 of its atom's shortest bond, so a change in that bond at the face changes the value by that alone.", "The cut breaks 13.9 Ca–N (2.52 Å) bonds per nm², for the two new faces together.", "The slab's atoms weren't shaken in DFT, so any distortion that orders the orbitals at the face may have been missed. In our tests with a U on six faces whose ions have a choice of orbitals, shaking lowered two surface energies, by 12 and 23%.", "The slab is bare and stoichiometric. A learned potential (PET-OMat) chose its cut and starting positions, from which r²SCAN relaxed it, with its middle held. A reconstruction may have been missed.", "The remaining notes are on the crystal's structure and ground state.", "r²SCAN can choose the wrong magnetic order, or give one to a crystal that really has none."], "caution": "The crystal's structure or ground state is in some doubt; see the notes after the results.", "structure": {"cell": {"a": 8.437, "b": 10.201, "c": 5.018}, "sites": [["Ca", "4c", 0, 0.1078, 0.25], ["Ca", "8g", 0.2157, 0.3828, 0.25], ["Cr", "4c", 0, 0.6951, 0.25], ["N", "4c", 0, 0.8751, 0.25], ["N", "8g", 0.1914, 0.628, 0.25]], "relaxed_in": "r²SCAN", "starting_structure": "a measured one from the Crystallography Open Database", "slab": {"atoms": 56, "thickness_A": 20.1, "surface_cell": {"a": 6.62, "b": 6.62, "gamma": 100.8}}}, "values": {"surface_energy_J_per_m2": 0.86, "ionisation_energy_eV": 3.13, "electron_affinity_eV": 2.67, "ionisation_energy_hse06_eV": 3.93, "electron_affinity_hse06_eV": 2.29, "gap_at_face_eV": 0.45, "tensile_surface_stress_averaged_over_directions_N_per_m": 1.3, "outer_atoms_move_out_from_slab_middle_A": {"Ca": -0.01, "Cr": -0.05, "N": -0.07}, "moment_within_spheres_of_topmost_atoms_μB": {"Cr": 0.05}, "their_moment_within_spheres_in_the_crystal_μB": {"Cr": 0.71}}, "ground_state": {"method": "r²SCAN", "program": "dft", "energy_above_hull_meV_per_atom": 0, "magnetic_order": "antiferromagnetic"}, "notes_on_the_results": {"notes": ["The remaining notes are on the crystal's structure and ground state.", "An estimate puts this formula's other structure higher. It rests on a stored DFT result in the DFT code's r²SCAN+rVV10, shifted by a fit to the scale of the DFT code's r²SCAN. Only the shift depends on a structure that a learned potential relaxed.", "Without a U, the gap in r²SCAN of a compound with moments on an open d shell can be several times too narrow."]}, "run_times": {"this_property": ["The learned potential PET-OMat, first guess at the structure, which DFT may not use (14 atoms): 12 s on 4 vCPUs (Intel Xeon).", "The learned potential PET-OMat, screening and relaxations of candidate slabs, 3 runs (at most 96 atoms): from 44 s (1 face) to 4.5 min (12 faces) on 16 vCPUs (AMD EPYC), summing to 7.0 min.", "r²SCAN relaxation in a fixed cell, 7 runs (spin-polarised, cell with vacuum): from 51 s (56 atoms, 15 k-points, 3 steps) to 7.8 min (42 atoms, 48 k-points, 5 steps) on 16 vCPUs (AMD EPYC), summing to 16 min.", "r²SCAN single point, 12 runs (spin-polarised): from 17 s (14 atoms, 175 k-points) to 4.7 min (42 atoms, 99 k-points, cell with vacuum) on 16 vCPUs (AMD EPYC), summing to 17 min.", "r²SCAN single point with band energies, 3 runs (spin-polarised, cell with vacuum): from 2.7 min (56 atoms, 25 k-points, bands at 13 k-points) to 5.1 min (42 atoms, 99 k-points, bands at 22 k-points) on 16 vCPUs (AMD EPYC), summing to 11 min.", "r²SCAN single point with band energies, 2 runs (14 atoms, bands at 1 k-point, spin-polarised): 21 s (36 k-points) and 33 s (90 k-points) on 4 vCPUs (AMD EPYC).", "HSE06 single point with band energies (14 atoms, 36 k-points, bands at 2 k-points, spin-polarised): 60 s on 16 vCPUs (AMD EPYC).", "HSE06 single point, 3 runs (spin-polarised, cell with vacuum): from 46 min (42 atoms, 9 k-points) to 67 min (28 atoms, 16 k-points) on 16 vCPUs (AMD EPYC), summing to 2.7 h.", "Together these used 57 vCPU-hours.", "These runs were for 3 cuts of its faces together."]}}